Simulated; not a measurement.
{"formula": "In2GeSe", "space_group": "I-42d", "property": "band gap", "method": {"name": "HSE06, without phonons or spin–orbit coupling, but for the values that name the coupling", "program": "dft"}, "notes": ["The change that spin–orbit coupling makes to the gap is from HSE06 made self-consistent with it.", "In our tests on 16 gaps under 4 eV, HSE06 with the coupling was 0.2 eV narrower than measured on average, and it can be 1 eV narrower in an ionic crystal."], "values": {"band_gap_eV": 0.49, "gap_type": "direct", "valence_top_at": "Γ", "conduction_bottom_at": "Γ", "least_direct_gap_eV": 0.49, "band_gap_with_spin_orbit_eV": 0.39, "least_direct_gap_with_spin_orbit_eV": 0.39}, "structure": {"cell": {"a": 6.122, "c": 12.458}, "sites": [["In", "8d", 0.2283, 0.25, 0.125], ["Ge", "4a", 0, 0, 0], ["Se", "4b", 0, 0, 0.5]], "relaxed_in": "r²SCAN+rVV10", "starting_structure": "a calculated one from the Alexandria database"}, "ground_state": {"method": "r²SCAN+rVV10", "program": "dft", "energy_above_hull_meV_per_atom": 15, "band_gap_eV": 0.22, "magnetic_order": "none"}, "notes_on_the_results": {"on_the_method": {"known_error": "In our tests on 27 semiconductors to which it gave under 1 eV, HSE06 missed the measured gap by 0.2 eV on average."}}, "run_times": {"this_property": ["HSE06 single point with band energies, 2 runs (8 atoms, 75 k-points): 26 s (bands at 2 k-points) and 75 s (bands at 3 k-points) on 16 vCPUs (AMD EPYC).", "r²SCAN+SOC single point with band energies (8 atoms, 75 k-points, with a search for the band edges over many further k-points): 24 s on 16 vCPUs (AMD EPYC).", "HSE06+SOC single point (8 atoms, 75 k-points): 1.7 min on 16 vCPUs (AMD EPYC).", "HSE06+SOC single point with band energies, 2 runs (8 atoms, 75 k-points, bands at 3 k-points): 2.5 min each on 32 vCPUs (AMD EPYC).", "r²SCAN single point, 2 runs (8 atoms): 6 s (36 k-points) and 12 s (200 k-points) on 4 vCPUs (AMD EPYC).", "r²SCAN single point with band energies, 3 runs (8 atoms, 5×5×5 k-mesh): from 10 s (bands at 4 k-points) to 19 s (bands at 70 k-points) on 4 vCPUs (AMD EPYC), summing to 40 s.", "Together these used 3.8 vCPU-hours."]}}